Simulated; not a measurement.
{"formula": "Ni2RhGe", "space_group": "P4/mmm", "property": "plasma frequency and Fermi velocity", "method": {"name": "r²SCAN", "program": "The DFT code and BoltzTraP2 26.3.1", "known_error": "In our tests on 28 metals, its plasma frequencies missed the measured ones by 13% in the median and were mostly too high, most of all in the magnets Fe and FeSn, at 1.7 and 2.6 times the measured."}, "notes": ["BoltzTraP2 interpolated the bands from 360 irreducible k-points. The sums over the Fermi surface are at 300 K, without spin–orbit coupling. The plasma frequency is Drude's, unscreened. All electrons are taken to have one mean free path λ, which isn't calculated. Correlations that make electrons heavier are left out.", "These are the figures of the magnetic order that is given, and can change much with that order.", "The remaining notes are on the crystal's structure and ground state.", "r²SCAN can give a metal moments that are too large, or that the real one lacks, and can choose the wrong order."], "values": {"plasma_frequency_eV": 3.06, "rms_fermi_velocity_1e5_m_per_s": 2.91, "resistivity_times_mean_free_path_1e-16_ohm_m2": 16.4, "lowest_plasma_frequency_eV": 2.76, "highest_plasma_frequency_eV": 3.2, "resistivity_times_mean_free_path_along_best_axis_1e-16_ohm_m2": 15.5, "resistivity_times_mean_free_path_along_worst_axis_1e-16_ohm_m2": 18.6, "spin_polarisation_of_current_percent": 4}, "structure": {"cell": {"a": 3.6, "c": 3.739}, "sites": [["Ni", "2e", 0, 0.5, 0.5], ["Rh", "1a", 0, 0, 0], ["Ge", "1c", 0.5, 0.5, 0]], "relaxed_in": "r²SCAN", "starting_structure": "a calculated one from the Alexandria database"}, "ground_state": {"method": "r²SCAN", "program": "dft", "energy_above_hull_meV_per_atom": 65, "magnetic_order": "ferromagnetic"}, "notes_on_the_results": {"notes": ["The plasma frequency is 3.20 eV in the ab plane and 2.76 along c, with a root mean square of 3.06.", "The resistivity times λ is 15.5 × 10⁻¹⁶ Ω m² in the ab plane and 18.6 along c, with a harmonic mean of 16.4.", "The mean plasma frequency is 2.21 eV for the majority spin and 2.12 eV for the minority spin, which add in squares. In these sums the two spins have 0.19 and 0.33 states per eV and atom, with root-mean-square velocities of 3.48 and 2.52 × 10⁵ m/s. With one relaxation time, the current's spin polarisation is 4%, in favour of the majority spin."]}, "run_times": {"this_property": ["r²SCAN single point with band energies (4 atoms, 4,056 k-points, bands at 150 k-points, spin-polarised): 40 s on 4 vCPUs (Intel Xeon).", "r²SCAN single point with band energies, 2 runs (4 atoms, 4,056 k-points, spin-polarised): 9 s (bands at 360 k-points) and 15 s (bands at 320 k-points) on 16 vCPUs (AMD EPYC).", "BoltzTraP2, band interpolation and Boltzmann transport, 2 runs (4 atoms, 12 bands): 13 s (150 irreducible k-points) and 21 s (360 irreducible k-points) on 4 vCPUs (Intel Xeon).", "Together these used 11 vCPU-minutes."]}}